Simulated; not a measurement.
{"formula": "V2NiRu", "space_group": "P4/mmm", "property": "orbital make-up of the electronic states", "method": {"name": "r²SCAN, with Löwdin's projections of the states", "program": "our DFT code", "known_error": "In our tests on 61 crystals, our DFT code and VASP agreed within 0.05 eV on a centre and 1 point on a share nine times in ten, but another choice of orbitals often changes a share by 10 to 60% of itself, and typically moves a centre by 0.1 eV, or by 0.3 for an early metal's d and 0.7 for a metal's p."}, "notes": ["Our DFT code projects the states on free atoms' orbitals, made orthogonal by Löwdin's method, and our own script averages over energy, so counts and shares are approximate.", "A shell's centre is the mean energy of the middle 80% of its filled states, over all its element's atoms, and its marks are the means around their 10% and 90% points. Its count includes its share of the bonds, so a formally empty shell has one too.", "Energies are from the Fermi level, and states are counted down to −12 eV, or −17 for V 3d. A shell may have gaps between its marks, so its centre is a mean and needn't be a level. Weight in a distant band can pull a mark far out, and the centre too.", "Densities of states are of both spins, and are converged to about 5%, except beside narrow peaks and in dips. Those at the Fermi level are averaged over about 0.1 eV, so beside a steep edge they take in its tail.", "The rest of the states lies in shells that aren't named, such as most elements' outer s, or in no orbital, as between the atoms. Most metals' empty p shells aren't projected on, so their neighbours' counts and shares take in part of that weight."], "caution": "The crystal's structure or ground state is in some doubt; see the notes after the results.", "values": {"filled_shells": {"V 3d": {"electrons_per_atom": 3.9, "centre_eV": -2.07, "lower_mark_eV": -4.4, "upper_mark_eV": -0.3}, "Ni 3d": {"electrons_per_atom": 8.8, "centre_eV": -2.31, "lower_mark_eV": -3.9, "upper_mark_eV": -1.0}, "Ru 4d": {"electrons_per_atom": 7.4, "centre_eV": -3.1, "lower_mark_eV": -4.7, "upper_mark_eV": -1.1}}, "states_at_the_fermi_level_per_eV_per_atom": 0.91, "mean_states_per_eV_per_atom_in_ranges_from_the_fermi_level": {"−1.5 to 0 eV": 1.14, "−0.3 to 0 eV": 0.89, "0 to 0.3 eV": 0.9, "0 to 1.5 eV": 1.05}, "shares_at_the_fermi_level_percent": {"V 3d": 64, "Ni 3d": 15, "Ru 4d": 12, "the rest": 10}, "states_at_the_fermi_level_per_eV_per_atom_of_its_element": {"V 3d": 1.16, "Ni 3d": 0.55, "Ru 4d": 0.42}}, "structure": {"cell": {"a": 3.786, "c": 3.512}, "sites": [["V", "2e", 0, 0.5, 0.5], ["Ni", "1a", 0, 0, 0], ["Ru", "1c", 0.5, 0.5, 0]], "relaxed_in": "r²SCAN", "starting_structure": "a calculated one from the Alexandria database"}, "ground_state": {"method": "r²SCAN", "program": "our DFT code", "energy_above_hull_meV_per_atom": 107, "magnetic_order": "antiferromagnetic"}, "notes_on_the_results": {"notes": ["Within 1.5 eV of the Fermi level the density of states, per eV and atom and averaged over about 0.1 eV, is highest (1.71) at the upper end of that range. Within 1.5 eV of the Fermi level it is lowest (0.82) at +0.40 eV.", "The remaining notes are on the crystal's structure and ground state.", "DFT often gives a metal weak moments that the real one lacks, so this one's may not be real."]}, "run_times": {"this_property": ["Our DFT code, r²SCAN single point with density of states (16 atoms, 250 k-points, 1,539-point k-mesh for the density of states, spin-polarised): 37 s on 16 vCPUs (AMD EPYC)."]}}